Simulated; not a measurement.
{"compound": "Cu(C9H27Si4)(C5H8N2)", "formula": "C14H35CuN2Si4", "g_per_mol": 407.3, "ligands_with_charges_guessed_from_their_bond_lengths": {"C9H27Si4": "C[Si](C)(C)[Si-]([Si](C)(C)C)[Si](C)(C)C, bound by 1 Si", "C5H8N2": "Cn1[c-][n+](C)cc1, bound by 1 C"}, "crystal": "The start is a measured structure (at 173 K, Sgro et al., 2015, doi:10.1039/c4dt03770g; COD 7033790). As it's used here, it's in C2/c and is made of molecules, with 4 C14H35CuN2Si4 in a primitive cell.", "method": "Plane-wave PAW DFT in VASP 6.6.1, at 520 eV, without spin–orbit coupling. rev-vdW-DF2 relaxed the crystal, with its cell and in its starting symmetry unless a mode at Γ proved clearly unstable, and the free molecule. r²SCAN-D4, r²SCAN+rVV10 and, in all but the dearest crystals, PBE0-D4 are single points on those structures. The compound is taken to stay this crystal and to evaporate whole: melting, other crystal forms, the loss of a ligand and decomposition weren't calculated, so a value doesn't show that it can be sublimed. Each molecule is in a cube that keeps it over 9 Å from its images, with a dipole correction. The crystal's k-mesh is 2×1×1 for its energies, in a primitive cell of 8.6×16.5×17.4 Å, and repeats over at least 10.5 Å for its relaxation. PBE0's exact exchange is cut off at 7 Å in both phases. No larger or smaller molecule was tried in the vapour. Its vibrations weren't calculated, so it has no vapour pressure, and the crystal's stability is untested.", "known_errors": ["In a check against measurements, rev-vdW-DF2 met our marks for enthalpies and temperatures, but missed our mark for changes between like compounds. They're mostly halides, carbonyls, cyclopentadienyls and β-diketonates, with no amide or alkoxide. Some vibrations, single points and gases' shapes were redone after its first scores.", "On 69 measured crystals the enthalpy's mean error was 13% in rev-vdW-DF2, 13% in r²SCAN-D4, 19% in r²SCAN+rVV10 and 11% in PBE0-D4, with biases of +8%, +3%, +17% and +3%. Part of that is the measurements', as two of one compound differ by 13% on average, in the 39 that have several. In rev-vdW-DF2 the change between 92 like pairs was off by 14 kJ/mol (81% of its mean size), with the right sign in 40 of the 53 changes of 10 kJ/mol or more.", "On 29, the kelvins at which a measured pressure is reached were off by 8%, 12%, 8% and 12%, in that order of methods, and the pressures by a mean 1.0, 1.6, 1.0 and 1.7 powers of ten. For the 16 metal-organics, hypothetical packings included, log10 of the calculated pressure over the measured one averaged +1.2, +1.9, +0.1 and +2.4, and 9 M(acac)3's entropies of sublimation were 12 to 20% too high, which r²SCAN+rVV10's high enthalpies offset.", "Hypothetical packings were off by 24% in 25 enthalpies and 15% in 6 temperatures, in rev-vdW-DF2. The worst temperature, ZrBr4's, was off by -44%.", "A second DFT program, our DFT code, repeated 44 early crystals' static energies on the same structures. It differed by a mean 1.5% in r²SCAN+rVV10, but was always lower in rev-vdW-DF2: by 4 to 7% for compounds with carbon, and by up to 18% for halides.", "In small crystals, 680 eV (six tested) or finer grids (five) moved the static energies by 0.6% at most. Another 3 Å on the least vacuum and the mesh's least repeat (eleven) moved them by up to 0.3%, or 2% in SbI3. A larger cell for the vibrations moved six crystals' entropies by up to 1.6%, and their lowest optical modes by up to 7%, but in 39 whose first cell had forces of over 0.04 eV/Å it moved the entropy by up to 6%, and in 17 of those a low mode by 10 to 58%. ", "For a random 30 early molecules of over 35 atoms, a longer search of the gas's shapes, from another seed, gained at most 0.6 kJ/mol (0.3% of the static energy). "], "spin": {"net_unpaired_electrons": "0", "about": "No other spin of the crystal's own molecule was calculated."}, "sublimation": [{"change": "Cu(C9H27Si4)(C5H8N2), crystal → Cu(C9H27Si4)(C5H8N2), gas", "static_energy_kJ_per_mol": {"rev-vdW-DF2": 142.9, "r²SCAN-D4": 129.8, "r²SCAN+rVV10": 142.8, "PBE0-D4": 129.3, "range": "13.6 kJ/mol, 10% of their mean size"}, "enthalpy_at_298_K_kJ_per_mol_guessed_as_2RT_less": {"rev-vdW-DF2": 137.9, "r²SCAN-D4": 124.9, "r²SCAN+rVV10": 137.9, "PBE0-D4": 124.3, "range": "13.6 kJ/mol, 10% of their mean size"}}], "parts_of_the_first_static_energy_kJ_per_mol": {"parting_the_rigid_molecules_in_rev-vdW-DF2": 152.6, "their_relaxing_in_the_gas_in_rev-vdW-DF2": -9.7, "the_D4_term_of_r²SCAN-D4": 83.4, "the_D4_term_of_PBE0-D4": 134.8}, "in_rev-vdW-DF2": {"mean_bonds_Å": {"measured": {"Cu–C": 1.916, "Cu–Si": 2.255}, "relaxed_crystal": {"Cu–C": 1.916, "Cu–Si": 2.265}, "gas": {"Cu–C": 1.911, "Cu–Si": 2.26}}, "crystal": {"density_g_per_cm3": 1.175, "short_contacts_between_molecules_Å": {"C···H": 2.74, "N···H": 2.63, "H···H": 2.27, "Cu···C": 3.73}, "space_group": "C2/c", "hall_symbol": "-C 2yc", "cell_Å_and_degrees": [31.767, 8.624, 22.482, 90.0, 131.577, 90.0], "fractional_sites": "Cu 0.1266 0.2383 0.1379; Si 0.0616 0.9542 0.1730; Si 0.1202 0.3066 0.3057; Si 0.2196 0.0048 0.3326; Si 0.1344 0.1391 0.2382; N 0.1344 0.1898 0.0167; N 0.0866 0.3963 0.9897; C 0.1171 0.2463 0.9458; C 0.0867 0.3773 0.9287; C 0.1159 0.2809 0.0450; C 0.1674 0.0490 0.0556; C 0.0607 0.5263 0.9965; C 0.9923 0.0514 0.0889; C 0.0527 0.8492 0.2381; C 0.0722 0.7961 0.1251; C 0.1174 0.2078 0.3786; C 0.0515 0.4163 0.2317; C 0.1785 0.4559 0.3655; C 0.2820 0.1419 0.3928; C 0.2227 0.8894 0.4074; C 0.2315 0.8658 0.2796; H 0.1271 0.1886 0.9137; H 0.0652 0.4567 0.8788; H 0.1737 0.0312 0.1094; H 0.2086 0.0606 0.0722; H 0.1448 0.9489 0.0157; H 0.0680 0.5107 0.0511; H 0.0153 0.5309 0.9447; H 0.0801 0.6362 0.0004; H 0.9967 0.1212 0.0523; H 0.9778 0.1290 0.1113; H 0.9593 0.9636 0.0501; H 0.0475 0.9299 0.2707; H 0.0898 0.7759 0.2819; H 0.0154 0.7730 0.2020; H 0.0324 0.7313 0.0820; H 0.1050 0.7130 0.1695; H 0.0841 0.8443 0.0927; H 0.1550 0.1351 0.4208; H 0.0801 0.1327 0.3481; H 0.1163 0.2945 0.4138; H 0.0444 0.5000 0.2614; H 0.0154 0.3360 0.1967; H 0.0521 0.4821 0.1902; H 0.1704 0.5394 0.3941; H 0.1829 0.5209 0.3275; H 0.2192 0.3995 0.4131; H 0.3213 0.0747 0.4342; H 0.2794 0.2220 0.4285; H 0.2845 0.2113 0.3540; H 0.1890 0.8021 0.3780; H 0.2188 0.9659 0.4428; H 0.2633 0.8280 0.4496; H 0.2326 0.9297 0.2381; H 0.2723 0.8058 0.3223; H 0.1981 0.7774 0.2451"}, "gas": {"Cu(C9H27Si4)(C5H8N2)": {"search": "The learned potential OrbMol-v2 relaxed 32 shaken starts, with any groups turned, and no other isomer tried. DFT relaxed the shape that it has in the crystal's start, and the potential's lowest. They ended within 0.3 kJ/mol.", "ligand_atoms_at_bonding_distance": "Cu has 1 C and 1 Si", "dipole_D": 9.76, "structure_Å": "Cu 0.628 0.804 0.727; Si -1.991 0.446 -2.020; Si -1.899 -2.126 0.747; Si 0.878 -1.997 -1.810; Si -0.562 -0.661 -0.516; N 2.738 2.794 1.282; N 1.554 2.413 3.036; C 3.257 3.591 2.288; C 2.506 3.349 3.400; C 1.678 2.052 1.723; C 3.250 2.744 -0.081; C 0.542 1.870 3.931; C -2.934 1.834 -1.138; C -3.281 -0.688 -2.825; C -0.994 1.251 -3.420; C -2.495 -3.638 -0.231; C -3.441 -1.237 1.405; C -0.940 -2.770 2.251; C 1.686 -3.347 -0.753; C 0.025 -2.858 -3.270; C 2.283 -0.939 -2.526; H 4.101 4.253 2.135; H 2.571 3.760 4.401; H 2.643 2.024 -0.644; H 4.299 2.415 -0.082; H 3.175 3.734 -0.553; H -0.066 1.158 3.360; H -0.102 2.676 4.312; H 1.017 1.350 4.775; H -2.234 2.577 -0.722; H -3.537 1.442 -0.303; H -3.613 2.354 -1.834; H -3.961 -1.118 -2.072; H -2.808 -1.524 -3.364; H -3.895 -0.122 -3.547; H -1.656 1.832 -4.085; H -0.476 0.499 -4.035; H -0.231 1.938 -3.017; H -1.648 -4.258 -0.566; H -3.065 -3.342 -1.125; H -3.147 -4.271 0.395; H -4.020 -1.903 2.068; H -4.104 -0.918 0.585; H -3.167 -0.338 1.981; H -1.555 -3.470 2.842; H -0.641 -1.939 2.910; H -0.022 -3.297 1.947; H 2.429 -3.911 -1.343; H 0.941 -4.066 -0.375; H 2.203 -2.913 0.119; H -0.379 -2.126 -3.988; H -0.811 -3.490 -2.932; H 0.740 -3.500 -3.811; H 2.901 -0.522 -1.714; H 2.940 -1.540 -3.178; H 1.892 -0.097 -3.119"}}}, "run_times": ["r²SCAN single point on a molecule, to choose its spin, in VASP (56 atoms): 76 s on 16 vCPUs (AMD EPYC).", "rev-vdW-DF2 relaxation of a crystal and its cell in VASP (224 atoms): 2,209 s on 32 vCPUs (Intel Xeon).", "single points on a crystal, up to r²SCAN+rVV10, in VASP (224 atoms): 717 s on 32 vCPUs (AMD EPYC).", "single points on a crystal, up to PBE0, in VASP (224 atoms): 2,754 s on 32 vCPUs (AMD EPYC).", "rev-vdW-DF2 single point on a molecule in its crystal's shape, in VASP (56 atoms): 152 s on 16 vCPUs (AMD EPYC).", "a search of a molecule's shapes, with the learned potential OrbMol-v2 (56 atoms): 176 s on 8 vCPUs (AMD EPYC).", "rev-vdW-DF2 relaxation of a molecule in VASP, 2 runs (56 atoms): 1,108 to 1,972 s each on 16 vCPUs (AMD EPYC).", "single points on a molecule, up to r²SCAN+rVV10, in VASP (56 atoms): 589 s on 16 vCPUs (AMD EPYC).", "single points on a molecule, up to PBE0, in VASP (56 atoms): 618 s on 16 vCPUs (Intel Xeon)."]}